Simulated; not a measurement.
{"material": "amorphous Fe₅₄Co₂₈Hf₁₈", "nominal_atomic_percent": {"Co": 28.0, "Fe": 54.0, "Hf": 18.0}, "how_its_cells_were_made": "The learned potential PET-OMat-S 1.0 cooled 4 melts of about 100 atoms (starting temperature 1700 to 2000 K) at 14 to 16 K/ps, with its pressure corrected to DFT's, to 45% of their starting temperature, and then to 300 K in a few ps. VASP, in r²SCAN at one k-point, with collinear spin from a ferromagnetic start, then relaxed each glass's atoms and volume at 0 K. So fast a quench leaves more disorder than a real glass has, and the composition may really crystallise or unmix.", "cell": "Number 3 of 3. One cell's values scatter about the glass's.", "atoms_in_the_cell": {"Co": 28, "Fe": 54, "Hf": 18}, "structure": {"method": "A learned potential's quench, relaxed in r²SCAN by VASP.", "cubic_cell_side_angstrom": 10.984, "positions_angstrom": {"Co": [[1.94, 10.89, 2.87], [9.52, 5.03, 9.45], [0.29, 6.86, 2.61], [9.99, 7.05, 8.39], [8.24, 0.4, 8.61], [7.52, 8.16, 2.53], [2.61, 9.43, 4.98], [6.96, 7.94, 4.77], [9.12, 3.13, 4.5], [10.96, 3.26, 8.16], [3.96, 0.22, 4.26], [0.37, 2.12, 2.82], [1.62, 0.68, 5.1], [8.74, 7.4, 6.43], [0.38, 9.25, 3.35], [8.97, 9.88, 10.51], [1.92, 10.32, 9.34], [6.02, 6.54, 1.13], [3.67, 10.87, 6.79], [4.43, 4.58, 6.56], [5.43, 1.96, 3.56], [2.53, 6.3, 7.15], [6.52, 5.8, 6.12], [3.67, 8.64, 7.58], [6.31, 9.02, 0.77], [4.09, 8.04, 0.89], [1.77, 1.47, 7.44], [5.97, 0.75, 5.68]], "Fe": [[4.11, 9.94, 10.21], [1.18, 7.95, 7.98], [3.96, 5.89, 10.87], [10.1, 9.51, 7.99], [2.62, 8.14, 3.01], [6.71, 1.7, 1.54], [4.72, 4.29, 4.22], [9.74, 8.45, 1.72], [6.45, 10.24, 3.59], [6.22, 1.58, 7.81], [1.4, 4.78, 2.74], [10.57, 5.41, 4.64], [5.68, 10.16, 8.02], [10.84, 0.7, 9.5], [10.16, 0.81, 4.5], [10.62, 9.65, 5.53], [10.49, 5.8, 0.64], [2.5, 3.97, 0.59], [1.93, 6.69, 0.94], [7.83, 8.92, 8.7], [9.49, 7.68, 4.21], [8.22, 5.52, 4.52], [4.67, 1.62, 0.13], [4.0, 0.92, 8.89], [3.67, 5.9, 2.57], [2.25, 3.98, 7.36], [6.61, 3.31, 5.53], [5.71, 8.06, 9.74], [8.65, 1.29, 10.87], [0.34, 5.48, 7.01], [8.4, 1.96, 6.45], [7.54, 6.43, 8.37], [8.66, 6.16, 2.35], [6.57, 4.04, 7.99], [8.94, 9.97, 3.56], [7.88, 10.58, 1.55], [5.12, 9.5, 5.52], [6.57, 2.46, 10.06], [10.38, 0.84, 7.11], [6.17, 5.96, 3.36], [6.26, 8.0, 7.03], [1.78, 2.57, 9.41], [2.86, 7.86, 9.78], [2.38, 4.91, 4.99], [6.29, 5.25, 10.12], [10.01, 4.21, 2.61], [8.81, 2.72, 8.94], [7.31, 3.68, 3.13], [7.66, 1.21, 4.06], [1.42, 10.12, 7.07], [2.13, 9.37, 0.97], [5.14, 8.2, 2.98], [6.47, 10.94, 10.33], [9.04, 1.92, 2.23]], "Hf": [[3.89, 2.28, 6.04], [4.54, 10.66, 1.83], [8.11, 4.09, 0.56], [4.74, 6.26, 8.27], [4.17, 3.53, 9.33], [7.96, 10.16, 6.15], [1.05, 7.46, 5.31], [1.36, 5.44, 9.56], [10.86, 3.03, 0.21], [8.24, 7.24, 10.83], [10.64, 10.97, 1.39], [0.54, 3.04, 5.46], [2.89, 2.48, 3.1], [8.92, 4.58, 6.84], [0.19, 8.43, 10.39], [5.14, 3.94, 1.41], [2.23, 1.04, 0.37], [4.22, 6.96, 5.22]]}}, "density": {"method": "The volume that VASP's r²SCAN gave after the learned potential's quench.", "known_error": "Against 31 measured amorphous metals it was 3% high on average, and its root-mean-square error in a change was 9%.", "g_per_cm3": 9.87}}